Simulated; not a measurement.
{"formula": "Ca3Al2Si3O12", "space_group": "Ia-3d", "property": "relaxed structure and ground state", "method": {"name": "r²SCAN+D3", "program": "dft", "in_general": "The crystal is relaxed with density functional theory in a plane-wave PAW code, using r²SCAN+D3, with spin. That is r²SCAN, a meta-GGA functional, with the D3(BJ) correction for dispersion forces. DFT starts from a learned potential's guess (PET-MAD or PET-OMat) where that lies near the starting structure, and from the starting structure too where the guess goes far. A few collinear magnetic orders are tried wherever a moment survives, and the relaxation keeps the starting symmetry unless such an order lowers it. All this is at 0 K, for perfectly ordered crystals, without zero-point energy, spin–orbit coupling or a Hubbard U. D3 adds an attraction between pairs of atoms, whose strength goes by their elements and their numbers of neighbours. It is used with Becke–Johnson damping and without its three-body term. D4 has one, but its pair terms differ too, since they depend on charges and have other fitted numbers. In the binding between layers, chains or molecules, that difference outweighed the triples in about half of 38 crystals that we compared. For some elements the pairs' strength can change abruptly with the number of neighbours, which put steps of up to 75 meV per atom in the energies of their measured crystals as we scaled the cells. Such steps turned up with Cr, Mn, Fe, Co, Ni, Ge, Mo, Tc, Ru, Pd, In, Sn, W, Re, Tl and Pb, though seldom with some of them."}, "structure": {"cell": {"a": 11.806}, "sites": [["Ca", "24c", 0.125, 0, 0.25], ["Al", "16a", 0, 0, 0], ["Si", "24d", 0.375, 0, 0.25], ["O", "96h", 0.0382, 0.0455, 0.6511]], "relaxed_in": "r²SCAN+D3", "starting_structure": "a measured one from the Crystallography Open Database", "before_relaxation": {"space_group": "Ia-3d", "cell": {"a": 11.847}, "sites": [["Ca", "24c", 0.125, 0, 0.25], ["Al", "16a", 0, 0, 0], ["Si", "24d", 0.375, 0, 0.25], ["O", "96h", 0.0382, 0.0453, 0.6514]]}}, "values": {"volume_Å3_per_atom": 10.29, "density_g_per_cm3": 3.64, "formation_energy_eV_per_atom": -3.367, "band_gap_eV": 5.94, "least_direct_gap_eV": 5.94, "magnetic_order": "none"}, "measured": ["Measured at 293 K: a = 11.847 Å (Geiger and Armbruster, American Mineralogist 82, 740, 1997; COD 9001868). The relaxed volume is 1.0% smaller. In the measured cell, the relaxed fractional coordinates put every atom within 0.01 Å of its measured place."], "notes_on_the_results": {"notes": ["Relaxed Ca₃Al₂Si₃O₁₂: space group Ia-3d, 80 atoms in the primitive cell, 10.29 Å³ per atom, 3.64 g/cm³", "Neighbours: Ca has 8 O (4 at 2.32 and 4 at 2.48 Å). Al has 6 O at 1.92 Å [AlO₆ octahedron]. Si has 4 O at 1.64 Å [SiO₄ tetrahedron, angles 103 to 113°]. O has 1 Si at 1.64 Å, 1 Al at 1.92 Å (Si–O–Al 136°) and 2 Ca at 2.32 and 2.48 Å. The shortest Ca–Si distance is 2.95 Å, Ca–Al 3.30 Å, Al–Si 3.30 Å, Ca–Ca 3.61 Å and Si–Si 3.61 Å.", "Formation energy: −3.367 eV per atom, from fcc Ca (space group Fm-3m), fcc Al (space group Fm-3m), Si (space group Fd-3m) and O₂ molecules.", "Magnetism: no moments survive from a start with parallel spins.", "Band gap (r²SCAN+D3): 5.94 eV, direct, at Γ."]}, "run_times": {"this_calculation": ["The learned potential PET-MAD, first guess at the structure, which DFT may not use (80 atoms): 11 s on 4 vCPUs (Intel Xeon).", "r²SCAN+D3 single point, 2 runs (80 atoms): 13 s (4×4×4 k-mesh) and 51 s (3×3×3 k-mesh, spin-polarised) on 16 vCPUs.", "r²SCAN+D3 relaxation (80 atoms, 3×3×3 k-mesh, 5 steps): 15 s on 16 vCPUs (Intel Xeon).", "r²SCAN+D3 single point with band energies, 3 runs (80 atoms, 3×3×3 k-mesh): from 10 s to 14 s (both of those: bands at 8 k-points) on 16 vCPUs (AMD EPYC), summing to 34 s.", "s-dftd3, D3 dispersion energies at several volumes (80 atoms): 1 s on 4 vCPUs (AMD EPYC).", "Together these used 31 vCPU-minutes."]}}